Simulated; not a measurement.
{"formula": "CaGaAl2", "space_group": "Pnma", "property": "electric field gradients and quadrupole couplings", "method": {"name": "r²SCAN", "program": "dft", "known_error": "In our tests on 74 crystals, 83 quadrupole couplings of various elements lay typically 10% from the measured ones, and within 25% four times in five, though small ones can be far off."}, "notes": ["The gradients are for atoms at rest. Vzz is the tensor's principal value of largest size. A coupling is the size of eQVzz/h, for the isotope's tabulated quadrupole moment Q (Stone, IAEA, INDC(NDS)-0833, 2021). A site's number counts its element's sites in the structure's order."], "caution": "Some of these results are doubtful; see the notes after them.", "structure": {"cell": {"a": 7.442, "b": 4.147, "c": 11.286}, "sites": [["Ca", "4c", 0.1327, 0.25, 0.1364], ["Ga", "4c", 0.1833, 0.25, 0.8545], ["Al", "4c", 0.0283, 0.25, 0.6577], ["Al", "4c", 0.1597, 0.25, 0.4401]], "relaxed_in": "r²SCAN", "starting_structure": "a calculated one from the Alexandria database"}, "values": {"sites": {"Ca": {"Vzz_1e21_V_per_m2": -0.35, "asymmetry": 0.35, "isotope": "43Ca", "quadrupole_coupling_size_MHz": 0.35, "highest_NQR_line_MHz": 0.074}, "Ga": {"Vzz_1e21_V_per_m2": -2.74, "asymmetry": 0.24, "isotope": "69Ga", "quadrupole_coupling_size_MHz": 11.3, "highest_NQR_line_MHz": 5.72}, "Al1": {"Vzz_1e21_V_per_m2": 1.59, "asymmetry": 0.16, "Vzz_axis": "along b", "isotope": "27Al", "quadrupole_coupling_size_MHz": 5.63, "highest_NQR_line_MHz": 1.68}, "Al2": {"Vzz_1e21_V_per_m2": 1.38, "asymmetry": 0.14, "Vzz_axis": "at 65° to its shortest bond (to Ga)", "isotope": "27Al", "quadrupole_coupling_size_MHz": 4.89, "highest_NQR_line_MHz": 1.46}}}, "ground_state": {"method": "r²SCAN", "program": "dft", "energy_above_hull_meV_per_atom": 21, "magnetic_order": "none"}, "notes_on_the_results": {"notes": ["By Löwdin's projections, Al1's p orbital along the axis of Vzz holds 0.72 electrons, and the two across it 0.77 each on average; Al2's p orbital along the axis of Vzz holds 0.71 electrons, and the two across it 0.73 each on average. These counts move charge from anions to cations, so they compare only between sites with like neighbours, and to about 0.03 electron. In our tests an imbalance of under 0.2 electron followed the gradient poorly.", "At Ca and Ga, a coarser mesh of k-points may change the gradient by up to a quarter, or by 0.04 × 10²¹ V/m² where it is small."]}, "run_times": {"this_property": ["r²SCAN single point with electric field gradients, 2 runs (16 atoms): 10 s (270 k-points) and 17 s (528 k-points) on 16 vCPUs.", "r²SCAN single point (16 atoms, 270 k-points): 13 s on 16 vCPUs (AMD EPYC).", "Together these used 11 vCPU-minutes."]}}